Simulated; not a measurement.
{"formula": "RuCuAl2", "space_group": "P4/mmm", "property": "orbital make-up of the electronic states", "method": {"name": "r²SCAN, with Löwdin's projections of the states", "program": "our DFT code", "known_error": "In our tests on 61 crystals, our DFT code and VASP agreed within 0.05 eV on a centre and 1 point on a share nine times in ten, but another choice of orbitals often changes a share by 10 to 60% of itself, and typically moves a centre by 0.1 eV, or by 0.3 for an early metal's d and 0.7 for a metal's p."}, "notes": ["Our DFT code projects the states on free atoms' orbitals, made orthogonal by Löwdin's method, and our own script averages over energy, so counts and shares are approximate.", "A shell's centre is the mean energy of the middle 80% of its filled states, over all its element's atoms, and its marks are the means around their 10% and 90% points. Its count includes its share of the bonds, so a formally empty shell has one too.", "Energies are from the Fermi level, and states are counted down to −12 eV, or −17 for Al 3p. A shell may have gaps between its marks, so its centre is a mean and needn't be a level. Weight in a distant band can pull a mark far out, and the centre too.", "Densities of states are of both spins, and are converged to about 5%, except beside narrow peaks and in dips. Those at the Fermi level are averaged over about 0.1 eV, so beside a steep edge they take in its tail.", "The rest of the states lies in shells that aren't named, such as most elements' outer s, or in no orbital, as between the atoms. Most metals' empty p shells aren't projected on, so their neighbours' counts and shares take in part of that weight."], "structure": {"cell": {"a": 3.042, "c": 5.673}, "sites": [["Ru", "1a", 0, 0, 0], ["Cu", "1b", 0, 0, 0.5], ["Al", "2h", 0.5, 0.5, 0.2423]], "relaxed_in": "r²SCAN", "starting_structure": "a calculated one from the Alexandria database"}, "values": {"filled_shells": {"Ru 4d": {"electrons_per_atom": 7.7, "centre_eV": -2.66, "lower_mark_eV": -5.4, "upper_mark_eV": -1.0}, "Cu 3d": {"electrons_per_atom": 9.7, "centre_eV": -3.95, "lower_mark_eV": -5.0, "upper_mark_eV": -2.8}, "Al 3p": {"electrons_per_atom": 2.2, "centre_eV": -4.28, "lower_mark_eV": -8.1, "upper_mark_eV": -1.1}}, "states_at_the_fermi_level_per_eV_per_atom": 0.3, "mean_states_per_eV_per_atom_in_ranges_from_the_fermi_level": {"−1.5 to 0 eV": 0.48, "−0.3 to 0 eV": 0.28, "0 to 0.3 eV": 0.29, "0 to 1.5 eV": 0.29}, "shares_at_the_fermi_level_percent": {"Al 3p": 35, "Ru 4d": 35, "Cu 3d": 11, "the rest": 19}, "states_at_the_fermi_level_per_eV_per_atom_of_its_element": {"Ru 4d": 0.42, "Cu 3d": 0.14, "Al 3p": 0.21}}, "ground_state": {"method": "r²SCAN", "program": "our DFT code", "energy_above_hull_meV_per_atom": 21, "magnetic_order": "none"}, "notes_on_the_results": {"notes": ["Within 1.5 eV of the Fermi level the density of states, per eV and atom and averaged over about 0.1 eV, is highest (0.88) at −1.35 eV. Within 1.5 eV of the Fermi level it is lowest (0.18) at +0.75 eV."]}, "run_times": {"this_property": ["Our DFT code, r²SCAN single point with density of states (4 atoms, 864 k-points, 5,808-point k-mesh for the density of states): 15 s on 4 vCPUs (AMD EPYC)."]}}